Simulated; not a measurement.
{"formula": "MgInTiS4", "space_group": "Imma", "property": "lattice thermal conductivity", "of": {"temperature_K": 300}, "method": {"name": "harmonic phonons by finite displacements in r²SCAN", "program": "Our DFT code for the forces and phonopy 4.13 for the interpolation, with our own scripts for the force constants and sums", "known_error": "In our tests of r²SCAN, 11 of 136 crystals with a measured structure had an imaginary mode, and in 7 crystals whose lowest mode was at 20i to 73i cm⁻¹, VASP's lay within 9 cm⁻¹ of it."}, "notes": ["Wavevectors q are in the reciprocal axes of the conventional cell.", "The remaining notes are on the crystal's structure and ground state.", "r²SCAN can choose the wrong magnetic order, or give one to a crystal that really has none."], "caution": "Some of these results are doubtful; see the notes after them.", "structure": {"cell": {"a": 7.332, "b": 7.536, "c": 10.797}, "sites": [["Mg", "4e", 0, 0.25, 0.6259], ["In", "4a", 0, 0, 0], ["Ti", "4c", 0.25, 0.25, 0.25], ["S", "8h", 0, 0.0204, 0.2463], ["S", "8i", 0.2427, 0.25, 0.0171]], "relaxed_in": "r²SCAN", "starting_structure": "a calculated one from the Materials Project"}, "values": {"conductivity_W_per_m_K": null}, "ground_state": {"method": "r²SCAN", "program": "our DFT code", "energy_above_hull_meV_per_atom": 55, "magnetic_order": "antiferromagnetic"}, "notes_on_the_results": {"notes": ["No conductivity was calculated, since the Boltzmann equation needs every phonon to be real.", "With so small a gap the electrons are smeared by 0.15 eV, as a metal's are, which can put some of them across it.", "There are imaginary modes at 2 of the 5 wavevectors that were calculated. The lowest calculated mode is 25i cm⁻¹ at the zone-boundary point q = (0, 0, 1). It has 65% of its kinetic energy on In and 35% on S. In moves furthest. So the crystal would distort at 0 K, unless zero-point motion prevents it. Heat can make such a structure stable, which harmonic phonons can't show.", "The remaining notes are on the crystal's structure and ground state.", "Calculated moments can open a gap as narrow as this crystal's in one that is really a metal, as r²SCAN's do in TaSe₂, though a real gap may also be wider."]}, "run_times": {"this_property": ["Our DFT code, r²SCAN single point, 87 runs (spin-polarised): from 16 s (14 atoms, 128 k-points) to 9.2 min (28 atoms, 192 k-points) on 16 vCPUs, summing to 3.5 h.", "phonopy, phonon spectrum and thermal properties from given force constants (14 atoms): 2 s on 4 vCPUs (AMD EPYC).", "phonopy, phonon density of states from given force constants (14 atoms): 1 s on 4 vCPUs (AMD EPYC).", "Together these used 55 vCPU-hours."]}}